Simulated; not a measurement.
{"formula": "SrNiIrO6", "space_group": "P312", "property": "Bader charges", "method": {"name": "r²SCAN+U (U = 2.4 eV on Ni), with Bader's analysis of the density", "program": "our DFT code", "known_error": "In our tests on over 100 crystals, our DFT code's and VASP's mean charges of an element differed by 0.01 e in the median, and by about 0.3 e at most, in perchlorates, where our DFT code's match a calculation with all the electrons."}, "notes": ["A Bader charge is not an oxidation state: in a salt it's usually smaller, and in an alloy it also counts how the atoms share the space.", "Our own script averages the atoms' charges, and gives any maximum of the density on a bond between two like atoms of a non-metal or metalloid to those atoms.", "The values leave out spin–orbit coupling.", "The remaining notes are on the crystal's structure and ground state.", "The magnetic orders were compared without spin–orbit coupling, which is strong on Ir, and can change which is lowest.", "r²SCAN+U can choose the wrong magnetic order, or give one to a crystal that really has none."], "caution": "The crystal's structure or ground state is in some doubt; see the notes after the results.", "structure": {"cell": {"a": 5.007, "c": 5.425}, "sites": [["Sr", "1a", 0, 0, 0], ["Ni", "1d", "1/3", "2/3", 0.5], ["Ir", "1f", "2/3", "1/3", 0.5], ["O", "6l", 0.3677, -0.0084, 0.6923]], "relaxed_in": "r²SCAN+U (U = 2.4 eV on Ni)", "starting_structure": "a calculated one from the Alexandria database"}, "values": {"mean_charges_e": {"Sr": 1.71, "Ni": 1.57, "Ir": 2.28, "O": -0.93}, "mean_basin_volumes_Å3": {"Sr": 17.5, "Ni": 6.6, "Ir": 10.8, "O": 13.8}}, "ground_state": {"method": "r²SCAN+U", "program": "our DFT code", "energy_above_hull_meV_per_atom": 54, "magnetic_order": "antiferromagnetic"}, "notes_on_the_results": {"notes": ["The remaining notes are on the crystal's structure and ground state.", "In its magnetic order, a distortion shifts atoms by up to 0.01 Å, which is averaged out in the structure that is given.", "The crystal has moments on Ir, which has no U, and in our tests on such compounds the gap in r²SCAN+U was typically a third of HSE06's."]}, "run_times": {"this_property": ["Our DFT code, r²SCAN+U single point with Bader charges (36 atoms, 128 k-points, spin-polarised): 4.2 min on 16 vCPUs (AMD EPYC)."]}}